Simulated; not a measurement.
{"series": "the dangling bond left at site 102 in a stack of HfO₂/SiO₂ on Si(001), and in stacks of the same bonding, by the high-κ layer's share of Zr", "what_changes": "the high-κ layer's share of Zr", "about": "These values are gathered from the members' own records, and the series may have further members that aren't given here. A pair of members is compared in the methods that have both. The methods disagree on it if two put it in opposite orders, each by more than any stated margin, and it's otherwise too close to tell if one is within that margin. Signs are counted likewise. A percentage is null where the mean size is within the margin. Agreement between methods doesn't show that they're right.", "quantities": [{"quantity": "the level +1/0, in eV over the valence edge that each member names", "methods_and_checks": ["Plane-wave PAW DFT, with waves that fade out about a cutoff of 510 eV and end at 561, the one k-point (¼, ¼, ¼) and 0.01 eV of Gaussian smearing. The meta-GGA r²SCAN and the screened hybrid HSE06 each relaxed all the atoms, at a fixed lattice. Each cell is a periodic stack of 200 to 350 atoms or so, and a charge's images are corrected for in a model of layered dielectrics. Each charge has the lowest form that a search found near that site with the charge kept at the defect. Where a level lies outside the stack's gap, one of its charges is only metastable, and may lie several eV over a form that gives its carrier to the bands. A layer's band edges are calculated apart, in the same functional on a k-mesh, and lined up by the potential at its inner atoms. They are the bulk material's, and lack a thin layer's confinement, though a monolayer's are those of the lone sheet. A crystal's have r²SCAN's shift from spin–orbit coupling, which nothing else has, and a glass's lie in the tails of its bands. Against 10 measured levels of dangling bonds at Si and SiC under SiO₂, HSE06 was 0.58 eV off on average (28% of the gap). That failed our check, as it did no better between like cases than predicting no change. On Si its +1/0 levels were on average 0.31 eV too low (28%), and its 0/−1 levels 0.13 eV too high (12%). On SiC those of a C adatom over a second-layer C, which may not be the measured centre, were 2.01 eV too high (62%). Against 46 measured levels of main-group defects in bulk crystals, placed in the middle of such stacks' channels, HSE06 gave a value for 43, and was 0.13 eV off on average (7% of the gap). That missed our marks, but beat predicting no change between like cases. Against 24 measured levels of transition metals placed likewise, HSE06 was 0.18 eV off on average (13% of the gap). That passed our check. Against 9 measured levels in insulators, which are less surely assigned, HSE06 gave a value for 7, and was 0.54 eV off on average (8% of the insulator's calculated gap), mostly too low. That missed our marks, but beat predicting no change between like cases. Against 36 measured valence offsets at insulators, HSE06 was 0.73 eV off on average (36% of their size), mostly too low. That missed our marks, but beat predicting no change between like cases. HSE06's isotropic hyperfine couplings were a median of 22% from 9 measured ones. That missed our marks, but beat predicting no change between like cases."], "members": [{"member": "0%: a dangling bond on Si, backed by two Si and one O, 0.6 Å into the Si from interface 1, the upper (001) face of Si under SiO₂ (at H102), from the valence edge of Si", "HSE06": 0.4, "HISS": 0.5, "TASK": 0.17, "r²SCAN": 0.11}, {"member": "48%: a dangling bond on Si, backed by two Si and one O, 0.6 Å into the Si from interface 1, the upper (001) face of Si under SiO₂ (at H102), from the valence edge of Si", "HSE06": 0.41, "HISS": 0.51, "TASK": 0.18, "r²SCAN": 0.12}, {"member": "100%: a dangling bond on Si, backed by two Si and one O, 0.6 Å into the Si from interface 1, the upper (001) face of Si under SiO₂ (at H102), from the valence edge of Si", "HSE06": 0.41, "HISS": 0.51, "TASK": 0.18, "r²SCAN": 0.12}], "agreement": {"margin": 0.05, "HISS against HSE06": {"on_each_member's_sign": {"agree": 3, "disagree": 0}, "on_each_pair's_order": {"agree": 0, "disagree": 0, "too_close_to_tell": 3}, "mean_difference": 0.1, "mean_absolute_difference_as_percent_of_the_mean_size": 24.6, "mean_absolute_difference_in_changes_between_members_as_percent_of_their_mean_size": null}, "TASK against HSE06": {"on_each_member's_sign": {"agree": 3, "disagree": 0}, "on_each_pair's_order": {"agree": 0, "disagree": 0, "too_close_to_tell": 3}, "mean_difference": -0.23, "mean_absolute_difference_as_percent_of_the_mean_size": 56.6, "mean_absolute_difference_in_changes_between_members_as_percent_of_their_mean_size": null}, "r²SCAN against HSE06": {"on_each_member's_sign": {"agree": 3, "disagree": 0}, "on_each_pair's_order": {"agree": 0, "disagree": 0, "too_close_to_tell": 3}, "mean_difference": -0.29, "mean_absolute_difference_as_percent_of_the_mean_size": 71.3, "mean_absolute_difference_in_changes_between_members_as_percent_of_their_mean_size": null}}}, {"quantity": "the level 0/−1, in eV over the valence edge that each member names", "methods_and_checks": ["Plane-wave PAW DFT, with waves that fade out about a cutoff of 510 eV and end at 561, the one k-point (¼, ¼, ¼) and 0.01 eV of Gaussian smearing. The meta-GGA r²SCAN and the screened hybrid HSE06 each relaxed all the atoms, at a fixed lattice. Each cell is a periodic stack of 200 to 350 atoms or so, and a charge's images are corrected for in a model of layered dielectrics. Each charge has the lowest form that a search found near that site with the charge kept at the defect. Where a level lies outside the stack's gap, one of its charges is only metastable, and may lie several eV over a form that gives its carrier to the bands. A layer's band edges are calculated apart, in the same functional on a k-mesh, and lined up by the potential at its inner atoms. They are the bulk material's, and lack a thin layer's confinement, though a monolayer's are those of the lone sheet. A crystal's have r²SCAN's shift from spin–orbit coupling, which nothing else has, and a glass's lie in the tails of its bands. Against 10 measured levels of dangling bonds at Si and SiC under SiO₂, HSE06 was 0.58 eV off on average (28% of the gap). That failed our check, as it did no better between like cases than predicting no change. On Si its +1/0 levels were on average 0.31 eV too low (28%), and its 0/−1 levels 0.13 eV too high (12%). On SiC those of a C adatom over a second-layer C, which may not be the measured centre, were 2.01 eV too high (62%). Against 46 measured levels of main-group defects in bulk crystals, placed in the middle of such stacks' channels, HSE06 gave a value for 43, and was 0.13 eV off on average (7% of the gap). That missed our marks, but beat predicting no change between like cases. Against 24 measured levels of transition metals placed likewise, HSE06 was 0.18 eV off on average (13% of the gap). That passed our check. Against 9 measured levels in insulators, which are less surely assigned, HSE06 gave a value for 7, and was 0.54 eV off on average (8% of the insulator's calculated gap), mostly too low. That missed our marks, but beat predicting no change between like cases. Against 36 measured valence offsets at insulators, HSE06 was 0.73 eV off on average (36% of their size), mostly too low. That missed our marks, but beat predicting no change between like cases. HSE06's isotropic hyperfine couplings were a median of 22% from 9 measured ones. That missed our marks, but beat predicting no change between like cases."], "members": [{"member": "0%: a dangling bond on Si, backed by two Si and one O, 0.6 Å into the Si from interface 1, the upper (001) face of Si under SiO₂ (at H102), from the valence edge of Si", "HSE06": 1.35, "HISS": 1.69, "TASK": 1.27, "r²SCAN": 1.07}, {"member": "48%: a dangling bond on Si, backed by two Si and one O, 0.6 Å into the Si from interface 1, the upper (001) face of Si under SiO₂ (at H102), from the valence edge of Si", "HSE06": 1.35, "HISS": 1.69, "TASK": 1.28, "r²SCAN": 1.07}, {"member": "100%: a dangling bond on Si, backed by two Si and one O, 0.6 Å into the Si from interface 1, the upper (001) face of Si under SiO₂ (at H102), from the valence edge of Si", "HSE06": 1.35, "HISS": 1.69, "TASK": 1.27, "r²SCAN": 1.07}], "agreement": {"margin": 0.05, "HISS against HSE06": {"on_each_member's_sign": {"agree": 3, "disagree": 0}, "on_each_pair's_order": {"agree": 0, "disagree": 0, "too_close_to_tell": 3}, "mean_difference": 0.34, "mean_absolute_difference_as_percent_of_the_mean_size": 25.2, "mean_absolute_difference_in_changes_between_members_as_percent_of_their_mean_size": null}, "TASK against HSE06": {"on_each_member's_sign": {"agree": 3, "disagree": 0}, "on_each_pair's_order": {"agree": 0, "disagree": 0, "too_close_to_tell": 3}, "mean_difference": -0.0767, "mean_absolute_difference_as_percent_of_the_mean_size": 5.7, "mean_absolute_difference_in_changes_between_members_as_percent_of_their_mean_size": null}, "r²SCAN against HSE06": {"on_each_member's_sign": {"agree": 3, "disagree": 0}, "on_each_pair's_order": {"agree": 0, "disagree": 0, "too_close_to_tell": 3}, "mean_difference": -0.28, "mean_absolute_difference_as_percent_of_the_mean_size": 20.7, "mean_absolute_difference_in_changes_between_members_as_percent_of_their_mean_size": null}}}, {"quantity": "the formation energy of charge +1, in eV, from the site with its H, with atoms exchanged with their elements and the Fermi level at the valence edge that each member names", "methods_and_checks": ["Plane-wave PAW DFT, with waves that fade out about a cutoff of 510 eV and end at 561, the one k-point (¼, ¼, ¼) and 0.01 eV of Gaussian smearing. The meta-GGA r²SCAN and the screened hybrid HSE06 each relaxed all the atoms, at a fixed lattice. Each cell is a periodic stack of 200 to 350 atoms or so, and a charge's images are corrected for in a model of layered dielectrics. Each charge has the lowest form that a search found near that site with the charge kept at the defect. Where a level lies outside the stack's gap, one of its charges is only metastable, and may lie several eV over a form that gives its carrier to the bands. A layer's band edges are calculated apart, in the same functional on a k-mesh, and lined up by the potential at its inner atoms. They are the bulk material's, and lack a thin layer's confinement, though a monolayer's are those of the lone sheet. A crystal's have r²SCAN's shift from spin–orbit coupling, which nothing else has, and a glass's lie in the tails of its bands. Against 10 measured levels of dangling bonds at Si and SiC under SiO₂, HSE06 was 0.58 eV off on average (28% of the gap). That failed our check, as it did no better between like cases than predicting no change. On Si its +1/0 levels were on average 0.31 eV too low (28%), and its 0/−1 levels 0.13 eV too high (12%). On SiC those of a C adatom over a second-layer C, which may not be the measured centre, were 2.01 eV too high (62%). Against 46 measured levels of main-group defects in bulk crystals, placed in the middle of such stacks' channels, HSE06 gave a value for 43, and was 0.13 eV off on average (7% of the gap). That missed our marks, but beat predicting no change between like cases. Against 24 measured levels of transition metals placed likewise, HSE06 was 0.18 eV off on average (13% of the gap). That passed our check. Against 9 measured levels in insulators, which are less surely assigned, HSE06 gave a value for 7, and was 0.54 eV off on average (8% of the insulator's calculated gap), mostly too low. That missed our marks, but beat predicting no change between like cases. Against 36 measured valence offsets at insulators, HSE06 was 0.73 eV off on average (36% of their size), mostly too low. That missed our marks, but beat predicting no change between like cases. HSE06's isotropic hyperfine couplings were a median of 22% from 9 measured ones. That missed our marks, but beat predicting no change between like cases."], "members": [{"member": "0%: a dangling bond on Si, backed by two Si and one O, 0.6 Å into the Si from interface 1, the upper (001) face of Si under SiO₂ (at H102), from the valence edge of Si", "HSE06": 0.85, "HISS": 0.83, "r²SCAN": 1.1}, {"member": "48%: a dangling bond on Si, backed by two Si and one O, 0.6 Å into the Si from interface 1, the upper (001) face of Si under SiO₂ (at H102), from the valence edge of Si", "HSE06": 0.84, "HISS": 0.83, "r²SCAN": 1.09}, {"member": "100%: a dangling bond on Si, backed by two Si and one O, 0.6 Å into the Si from interface 1, the upper (001) face of Si under SiO₂ (at H102), from the valence edge of Si", "HSE06": 0.85, "HISS": 0.83, "r²SCAN": 1.09}], "agreement": {"margin": 0.05, "all methods": {"on_each_member's_sign": {"agree": 3, "disagree": 0}, "on_each_pair's_order": {"agree": 0, "disagree": 0, "too_close_to_tell": 3}}, "HISS against HSE06": {"on_each_member's_sign": {"agree": 3, "disagree": 0}, "on_each_pair's_order": {"agree": 0, "disagree": 0, "too_close_to_tell": 3}, "mean_difference": -0.0167, "mean_absolute_difference_as_percent_of_the_mean_size": 2.0, "mean_absolute_difference_in_changes_between_members_as_percent_of_their_mean_size": null}, "r²SCAN against HSE06": {"on_each_member's_sign": {"agree": 3, "disagree": 0}, "on_each_pair's_order": {"agree": 0, "disagree": 0, "too_close_to_tell": 3}, "mean_difference": 0.247, "mean_absolute_difference_as_percent_of_the_mean_size": 29.1, "mean_absolute_difference_in_changes_between_members_as_percent_of_their_mean_size": null}}}, {"quantity": "the formation energy of charge 0, in eV, from the site with its H, with atoms exchanged with their elements", "methods_and_checks": ["Plane-wave PAW DFT, with waves that fade out about a cutoff of 510 eV and end at 561, the one k-point (¼, ¼, ¼) and 0.01 eV of Gaussian smearing. The meta-GGA r²SCAN and the screened hybrid HSE06 each relaxed all the atoms, at a fixed lattice. Each cell is a periodic stack of 200 to 350 atoms or so, and a charge's images are corrected for in a model of layered dielectrics. Each charge has the lowest form that a search found near that site with the charge kept at the defect. Where a level lies outside the stack's gap, one of its charges is only metastable, and may lie several eV over a form that gives its carrier to the bands. A layer's band edges are calculated apart, in the same functional on a k-mesh, and lined up by the potential at its inner atoms. They are the bulk material's, and lack a thin layer's confinement, though a monolayer's are those of the lone sheet. A crystal's have r²SCAN's shift from spin–orbit coupling, which nothing else has, and a glass's lie in the tails of its bands. Against 10 measured levels of dangling bonds at Si and SiC under SiO₂, HSE06 was 0.58 eV off on average (28% of the gap). That failed our check, as it did no better between like cases than predicting no change. On Si its +1/0 levels were on average 0.31 eV too low (28%), and its 0/−1 levels 0.13 eV too high (12%). On SiC those of a C adatom over a second-layer C, which may not be the measured centre, were 2.01 eV too high (62%). Against 46 measured levels of main-group defects in bulk crystals, placed in the middle of such stacks' channels, HSE06 gave a value for 43, and was 0.13 eV off on average (7% of the gap). That missed our marks, but beat predicting no change between like cases. Against 24 measured levels of transition metals placed likewise, HSE06 was 0.18 eV off on average (13% of the gap). That passed our check. Against 9 measured levels in insulators, which are less surely assigned, HSE06 gave a value for 7, and was 0.54 eV off on average (8% of the insulator's calculated gap), mostly too low. That missed our marks, but beat predicting no change between like cases. Against 36 measured valence offsets at insulators, HSE06 was 0.73 eV off on average (36% of their size), mostly too low. That missed our marks, but beat predicting no change between like cases. HSE06's isotropic hyperfine couplings were a median of 22% from 9 measured ones. That missed our marks, but beat predicting no change between like cases."], "members": [{"member": "0%: a dangling bond on Si, backed by two Si and one O, 0.6 Å into the Si from interface 1, the upper (001) face of Si under SiO₂ (at H102), from the valence edge of Si", "HSE06": 1.26, "HISS": 1.34, "r²SCAN": 1.22}, {"member": "48%: a dangling bond on Si, backed by two Si and one O, 0.6 Å into the Si from interface 1, the upper (001) face of Si under SiO₂ (at H102), from the valence edge of Si", "HSE06": 1.25, "HISS": 1.34, "r²SCAN": 1.21}, {"member": "100%: a dangling bond on Si, backed by two Si and one O, 0.6 Å into the Si from interface 1, the upper (001) face of Si under SiO₂ (at H102), from the valence edge of Si", "HSE06": 1.26, "HISS": 1.34, "r²SCAN": 1.21}], "agreement": {"margin": 0.05, "all methods": {"on_each_member's_sign": {"agree": 3, "disagree": 0}, "on_each_pair's_order": {"agree": 0, "disagree": 0, "too_close_to_tell": 3}}, "HISS against HSE06": {"on_each_member's_sign": {"agree": 3, "disagree": 0}, "on_each_pair's_order": {"agree": 0, "disagree": 0, "too_close_to_tell": 3}, "mean_difference": 0.0833, "mean_absolute_difference_as_percent_of_the_mean_size": 6.6, "mean_absolute_difference_in_changes_between_members_as_percent_of_their_mean_size": null}, "r²SCAN against HSE06": {"on_each_member's_sign": {"agree": 3, "disagree": 0}, "on_each_pair's_order": {"agree": 0, "disagree": 0, "too_close_to_tell": 3}, "mean_difference": -0.0433, "mean_absolute_difference_as_percent_of_the_mean_size": 3.4, "mean_absolute_difference_in_changes_between_members_as_percent_of_their_mean_size": null}}}, {"quantity": "the formation energy of charge −1, in eV, from the site with its H, with atoms exchanged with their elements and the Fermi level at the valence edge that each member names", "methods_and_checks": ["Plane-wave PAW DFT, with waves that fade out about a cutoff of 510 eV and end at 561, the one k-point (¼, ¼, ¼) and 0.01 eV of Gaussian smearing. The meta-GGA r²SCAN and the screened hybrid HSE06 each relaxed all the atoms, at a fixed lattice. Each cell is a periodic stack of 200 to 350 atoms or so, and a charge's images are corrected for in a model of layered dielectrics. Each charge has the lowest form that a search found near that site with the charge kept at the defect. Where a level lies outside the stack's gap, one of its charges is only metastable, and may lie several eV over a form that gives its carrier to the bands. A layer's band edges are calculated apart, in the same functional on a k-mesh, and lined up by the potential at its inner atoms. They are the bulk material's, and lack a thin layer's confinement, though a monolayer's are those of the lone sheet. A crystal's have r²SCAN's shift from spin–orbit coupling, which nothing else has, and a glass's lie in the tails of its bands. Against 10 measured levels of dangling bonds at Si and SiC under SiO₂, HSE06 was 0.58 eV off on average (28% of the gap). That failed our check, as it did no better between like cases than predicting no change. On Si its +1/0 levels were on average 0.31 eV too low (28%), and its 0/−1 levels 0.13 eV too high (12%). On SiC those of a C adatom over a second-layer C, which may not be the measured centre, were 2.01 eV too high (62%). Against 46 measured levels of main-group defects in bulk crystals, placed in the middle of such stacks' channels, HSE06 gave a value for 43, and was 0.13 eV off on average (7% of the gap). That missed our marks, but beat predicting no change between like cases. Against 24 measured levels of transition metals placed likewise, HSE06 was 0.18 eV off on average (13% of the gap). That passed our check. Against 9 measured levels in insulators, which are less surely assigned, HSE06 gave a value for 7, and was 0.54 eV off on average (8% of the insulator's calculated gap), mostly too low. That missed our marks, but beat predicting no change between like cases. Against 36 measured valence offsets at insulators, HSE06 was 0.73 eV off on average (36% of their size), mostly too low. That missed our marks, but beat predicting no change between like cases. HSE06's isotropic hyperfine couplings were a median of 22% from 9 measured ones. That missed our marks, but beat predicting no change between like cases."], "members": [{"member": "0%: a dangling bond on Si, backed by two Si and one O, 0.6 Å into the Si from interface 1, the upper (001) face of Si under SiO₂ (at H102), from the valence edge of Si", "HSE06": 2.61, "HISS": 3.02, "r²SCAN": 2.29}, {"member": "48%: a dangling bond on Si, backed by two Si and one O, 0.6 Å into the Si from interface 1, the upper (001) face of Si under SiO₂ (at H102), from the valence edge of Si", "HSE06": 2.61, "HISS": 3.02, "r²SCAN": 2.28}, {"member": "100%: a dangling bond on Si, backed by two Si and one O, 0.6 Å into the Si from interface 1, the upper (001) face of Si under SiO₂ (at H102), from the valence edge of Si", "HSE06": 2.61, "HISS": 3.03, "r²SCAN": 2.28}], "agreement": {"margin": 0.05, "all methods": {"on_each_member's_sign": {"agree": 3, "disagree": 0}, "on_each_pair's_order": {"agree": 0, "disagree": 0, "too_close_to_tell": 3}}, "HISS against HSE06": {"on_each_member's_sign": {"agree": 3, "disagree": 0}, "on_each_pair's_order": {"agree": 0, "disagree": 0, "too_close_to_tell": 3}, "mean_difference": 0.413, "mean_absolute_difference_as_percent_of_the_mean_size": 15.8, "mean_absolute_difference_in_changes_between_members_as_percent_of_their_mean_size": null}, "r²SCAN against HSE06": {"on_each_member's_sign": {"agree": 3, "disagree": 0}, "on_each_pair's_order": {"agree": 0, "disagree": 0, "too_close_to_tell": 3}, "mean_difference": -0.327, "mean_absolute_difference_as_percent_of_the_mean_size": 12.5, "mean_absolute_difference_in_changes_between_members_as_percent_of_their_mean_size": null}}}]}